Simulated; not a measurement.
{"material": "amorphous Ta₇₃Hf₂₁Lu₆ oxide", "family": "amorphous high-κ oxides", "design": {"base": "Ta", "second": "Hf", "second_percent": 21, "third": "Lu", "third_percent": 6, "fourth": null, "fourth_percent": 0, "nitrogen": 0}, "nominal_atomic_percent": {"Hf": 6.3, "Lu": 1.8, "O": 70.01, "Ta": 21.89}, "method": "The learned potential PET-MAD-S 1.6 cooled 6 melts of about 101 atoms (starting temperature 4000 to 4500 K) at 88 to 99 K/ps, with its pressure corrected to DFT's, to 45% of their starting temperature, and then to 300 K in a few ps. r²SCAN+rVV10 then relaxed each glass's atoms and volume at 0 K. Springs kept the hot anions from pairing. So fast a quench leaves more disorder than a real glass has, and the composition may really crystallise or unmix. VASP then calculated the cells in r²SCAN+rVV10 at one k-point, without spin. A cell counts as relaxed if no force is over 0.15 eV/Å. A learned potential proposes how the ions follow a strain or a field, and directions in which it slides are pinned. That can leave one cell's modulus a fifth too high. The moduli are Voigt's averages, an upper bound. Neighbours are counted within 1.32 times the cation's usual distance to its three nearest anions, and their means are over the cations. The mean bond length averages each kind of bond's median. The formation energy is from the elements' crystals and molecules, whose runs had their own cutoff and k-meshes, with no correction. The electrons' responses are plain r²SCAN's. The spectrum is of independent electrons on a finer mesh, with the empty bands raised by HSE06's shift. Tauc's line is fitted where α is 30,000 to 200,000 per cm, and no gap is given where it ends well below the cells' lowest transitions. The index is at 633 nm, from ε∞ in a finite field, with that spectrum's dispersion.", "check_against_measurements": {"summary": "Against measurements on dense films and bulk glasses of oxides and oxynitrides, this method's mean error, and its root-mean-square error in a change, were: density 1% low and 5% (45 cases); Young's modulus 18% low and 21% (29 cases); index 1% high and 3% (34 cases); dielectric constant κ 3% low and 37% (76 cases); Tauc gap 13% low and 23% (31 cases, and 1 with no value). Over amorphous materials of all sorts, they were 1% high and 2% for 50 bond lengths, and 1% high and 13% for 53 coordination numbers. No formation energy or thermal conductivity was compared.", "properties": {"density": {"bar": "met", "least_change_taken_as_resolved": "12%"}, "Young's modulus": {"bar": "missed, with an error in a change of 21% (23% among films), against a bar of 11% and 64% for predicting no change", "least_change_taken_as_resolved": "26%"}, "refractive index": {"bar": "missed, with an error in a change of 4.1% among films, against a bar of 3.5% and 19% for predicting no change", "least_change_taken_as_resolved": "7%"}, "dielectric constant κ": {"bar": "missed, with an error in a change of 37% (45% among films), against a bar of 15% and 90% for predicting no change", "least_change_taken_as_resolved": "57%"}, "Tauc gap": {"bar": "missed, with an error in a change of 23%, against a bar of 9% and 39% for predicting no change", "least_change_taken_as_resolved": "26%"}, "mean bond length": {"bar": "missed, with an error in a change of 2.7% among films, against a bar of 2% and 22% for predicting no change", "least_change_taken_as_resolved": "4%"}, "mean coordination number": {"bar": "missed, with an error in a change of 13% (15% among films), against a bar of 10% and 69% for predicting no change", "least_change_taken_as_resolved": "17%"}}}, "density_g_per_cm3": {"mean": 7.755, "standard_error": 0.074, "cells": 6}, "youngs_modulus_gpa": {"mean": 95.0, "standard_error": 3.695, "cells": 6}, "refractive_index": {"mean": 2.066, "standard_error": 0.013, "cells": 4}, "static_dielectric_constant": {"mean": 17.733, "standard_error": 0.825, "cells": 4}, "tauc_gap_ev": {"mean": 4.709, "standard_error": 0.052, "cells": 4}, "mean_coordination": {"mean": 5.797, "standard_error": 0.028, "cells": 6}, "mean_bond_length_angstrom": {"mean": 2.012, "standard_error": 0.004, "cells": 6}, "formation_energy_ev_per_atom": {"mean": -3.184, "standard_error": 0.007, "cells": 6}, "reuss_lower_bound_on_youngs_modulus_gpa": 84.633, "neighbours": {"Hf": {"O": {"number": 6.132, "median_distance_angstrom": 2.088}}, "Lu": {"O": {"number": 7.0, "median_distance_angstrom": 2.27}}, "O": {"Hf": {"number": 0.548, "median_distance_angstrom": 2.088}, "Lu": {"number": 0.181, "median_distance_angstrom": 2.27}, "Ta": {"number": 1.753, "median_distance_angstrom": 1.961}}, "Ta": {"O": {"number": 5.602, "median_distance_angstrom": 1.961}}}, "spectrum": {"note": "Near and below the gap it includes the defect states that so fast a quench leaves.", "photon_energy_ev": [3.7, 4.2, 4.7, 5.2, 5.7, 6.2, 6.7, 7.2, 7.7], "epsilon_2": [0.0, 0.0, 0.038, 0.523, 1.925, 3.758, 4.771, 5.109, 4.901]}, "notes_on_the_results": {"remarks": ["HSE06's highest filled and lowest empty levels at Γ, which may be a defect's, lie 4.69, 4.79, 4.67, 4.59 eV apart in the cells. It puts the six levels on each side of the gap 1.07 eV further apart, on average, than r²SCAN does.", "Tauc's line is fitted to the cells' mean r²SCAN spectrum of independent electrons, raised by that much, where α is 30,000 to 200,000 cm⁻¹. α first reaches 10,000 cm⁻¹ at 4.85 eV and 100,000 cm⁻¹ at 5.40 eV.", "The cells' own indices are 2.070, 2.037, 2.098, 2.059, and those cells' mean density is 7.812 g/cm³."]}, "run_times": ["melt and quench on the learned potential PET-MAD-S 1.6 (with VASP's single points, to correct its pressure), 6 runs (100 to 104 atoms): 5,385 to 6,778 s each on 4 vCPUs (AMD EPYC).", "r²SCAN+rVV10 relaxation in VASP, 6 runs (100 to 104 atoms): 1,382 to 7,716 s each on 16 vCPUs (AMD EPYC, Intel Xeon).", "r²SCAN response to a field in VASP, 4 runs (100 to 103 atoms): 2,405 to 3,937 s each on 16 vCPUs (AMD EPYC).", "r²SCAN+rVV10 force constants in VASP, 4 runs (100 to 103 atoms): 575 to 1,331 s each on 16 vCPUs (AMD EPYC, Intel Xeon).", "r²SCAN+rVV10 elastic constants in VASP, 6 runs (100 to 104 atoms): 1,142 to 3,613 s each on 16 vCPUs (AMD EPYC).", "HSE06 levels in VASP, 4 runs (100 to 103 atoms): 374 to 619 s each on 16 vCPUs (AMD EPYC).", "r²SCAN optical spectrum in VASP, 4 runs (100 to 103 atoms): 543 to 1,059 s each on 16 vCPUs (AMD EPYC, Intel Xeon)."]}